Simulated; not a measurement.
{"formula": "Y4ZrN5", "space_group": "I4/m", "property": "phonon-limited electrical resistivity", "method": {"name": "Harmonic phonons and their coupling to the electrons by linear response in r²SCAN, without spin–orbit coupling, and then the Boltzmann equation, whose result our own script scales to the converged plasma energy", "program": "dft", "known_error": "In our tests it gave 0.35 to 1.6 times the measured resistivities of 37 compounds, and typically 0.85 times."}, "notes": ["The mesh of phonons stands for a supercell 14 Å wide. The electrons' smearing of 0.4 eV, with which the phonons were calculated, can hide a weak charge-density wave. For the sums over the Fermi surface, the phonons and their coupling were interpolated onto a much denser mesh.", "The resistivity that is given without an axis is the inverse of the conductivity's mean over directions, the mean free path is a mean too, and the plasma energy a root mean square.", "In our tests on 20 superconductors, λ in r²SCAN was typically 1.5 times the value inferred from experiment."], "caution": "Some of these results are doubtful; see the notes after them.", "structure": {"cell": {"a": 7.617, "c": 4.824}, "sites": [["Y", "8h", 0.2008, 0.3996, 0], ["Zr", "2a", 0, 0, 0], ["N", "2b", 0, 0, 0.5], ["N", "8h", 0.0953, 0.7132, 0]], "relaxed_in": "r²SCAN", "starting_structure": "a calculated one from the Alexandria database"}, "values": {"resistivity_300K_microohm_cm": 23, "resistivity_by_axis_300K_microohm_cm": {"a": 24, "c": 22}, "resistivity_rise_300K_percent_per_K": 0.46, "resistivity_77K_microohm_cm": 1.6, "resistivity_of_8nm_wire_along_best_of_three_axes_300K_microohm_cm": 43, "current_weighted_mean_free_path_300K_nm": 11, "drude_lifetime_300K_fs": 13, "electronic_thermal_conductivity_by_wiedemann_franz_300K_W_per_m_K": 32, "plasma_energy_eV": 4.0, "plasma_energy_by_axis_eV": {"a": 3.9, "c": 4.2}, "root_mean_square_fermi_speed_1e6_m_per_s": 0.78, "states_of_both_spins_at_fermi_level_per_eV_per_atom": 0.14, "electron_phonon_coupling_lambda": 0.35, "transport_electron_phonon_coupling": 0.4, "phonon_energy_below_which_half_of_the_transport_coupling_lies_meV": 43, "phonon_energy_below_which_half_of_the_resistivity_at_77K_lies_meV": 17}, "ground_state": {"method": "r²SCAN", "program": "dft", "energy_above_hull_meV_per_atom": 9, "magnetic_order": "none"}, "notes_on_the_results": {"notes": ["In μΩ cm, the resistivity is 1207 times the transport coupling, λ_tr, over the square of the plasma energy in eV, times 0.81 for how fully 300 K excites the phonons, and times 0.96 for the rest: the current favours the states that scatter least, and the bands change within kT of the Fermi level. The rise with temperature and the value at 77 K are by Ziman's formula, which at 77 K lay 10 to 80% above the full Boltzmann equation in our tests.", "The wire is a square one along c, the best of three directions at right angles, whose walls scatter every electron diffusely. Wires in other directions may differ: in our two tests on cubic metals, they gave up to 7% more in NiAl, and about twice as much in ReO₃.", "The mean free path isn't scaled to the converged plasma energy, and its convergence with the mesh for the Fermi surface wasn't checked. With an eighth of the points on the mesh for the Fermi surface, the resistivity comes out 1% lower, and the wire's differs by 1%. The full mesh's density of states is within 3% of the converged one. The phonons' own mesh wasn't refined. The phonons were calculated directly at none of the wavevectors that would double the primitive cell, so an instability there could be missed."]}, "run_times": {"this_property": ["r²SCAN single point, 2 runs (10 atoms): 5 s (81 k-points) and 16 s (640 k-points) on 4 vCPUs (Intel Xeon 6975P-C).", "r²SCAN relaxation (10 atoms, 256 k-points, 4 steps): 13 s on 4 vCPUs (Intel Xeon 6975P-C).", "r²SCAN DFPT electron–phonon coupling with its ground state, Boltzmann resistivity and Eliashberg equations (10 atoms, 6×6×6 k-mesh, 3×3×3 q-mesh, 18×18×18 fine k- and q-mesh): 10 min on 60 vCPUs (Intel Xeon).", "Together these used 10 vCPU-hours."]}}